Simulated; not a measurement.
{"formula": "La4O4Se3", "space_group": "Amm2", "property": "vacancy", "of": {"defect": "La vacancy", "charge": 0}, "method": {"name": "r²SCAN supercell, relaxed in a fixed cell", "program": "dft", "known_error": "In 25 pure metals the vacancy's energy was 0.3 eV from the measured one on average and up to 1.1 eV off, and five vacancies other than O's in compounds with a gap were 0.2 to 1.1 eV too low; no alloy or metallic compound was checked, and of magnetic compounds only two oxides, whose O vacancies were 0.3 and 0.9 eV too high."}, "notes": ["Only the neutral defect was calculated, though in a crystal with a gap a charged one may cost less.", "An element's sites are numbered in the order in which the structure lists them.", "The remaining notes are on the crystal's structure and ground state.", "The gap in r²SCAN is typically 20 to 30% too narrow, by our tests."], "values": {"formation_energy_with_its_atom_put_in_its_element_eV": null, "element_as": null, "change_of_net_moment_muB": null}, "structure": {"cell": {"a": 8.57, "b": 4.107, "c": 13.242}, "sites": [["La", "2a", 0, 0, 0], ["La", "2b", 0.5, 0, 0.0174], ["La", "4c", 0.2368, 0, 0.6844], ["O", "2a", 0, 0, 0.5864], ["O", "2b", 0.5, 0, 0.6148], ["O", "4c", 0.2439, 0, 0.0892], ["Se", "2a", 0, 0, 0.3105], ["Se", "4c", 0.3549, 0, 0.3568]], "relaxed_in": "r²SCAN", "starting_structure": "a measured one from the Crystallography Open Database"}, "ground_state": {"method": "r²SCAN", "program": "dft", "energy_above_hull_meV_per_atom": 0, "magnetic_order": "none"}, "notes_on_the_results": {"notes": ["Its energy isn't settled. Of the 38 atoms over 5.1 Å away, it moves 11 by more than the 0.5 Å that is allowed. The largest such move is Se's 1.00 Å, so the supercell may be too small for it, or the crystal unstable. In a supercell of 66 atoms that repeats every 12.3 Å, the calculation gave 10.03 eV for the vacancy on La3, against double hcp La (space group P6_3/mmc). Relaxed again without the vacancy, the supercell stays 0.16 eV above the undistorted crystal, so the vacancy is set against the undistorted one, with only 0.05 eV taken off for that. A lone vacancy's energy in this crystal may be very different, so nothing here counts as a value. A learned potential (PET-OMat) gave DFT its first guess. 11 further starting structures for DFT had a new bond between two of the vacancy's anions, or one anion moved into the empty site. Those gave no clearly lower form."]}, "run_times": {"this_property": ["The learned potential PET-OMat, relaxations of a supercell with a vacancy (65 atoms, 3 defect positions): 32 s on 16 vCPUs (Intel Xeon).", "r²SCAN relaxation in a fixed cell, 23 runs (4 k-points): from 22 s (65 atoms, 7 steps) to 4.7 min (65 atoms, spin-polarised, 9 steps) on 16 vCPUs, summing to 31 min.", "r²SCAN single point, 38 runs: from 28 s (65 atoms, 4 k-points, spin-polarised) to 63 s (65 atoms, 16 k-points, spin-polarised) on 16 vCPUs, summing to 26 min.", "r²SCAN single point, 4 runs: from 8 s (11 atoms, 24 k-points) to 62 s (65 atoms, 4 k-points) on 4 vCPUs (AMD EPYC), summing to 2.4 min.", "Together these used 15 vCPU-hours.", "Its runs, timed or not, include those on the perfect crystal, but not any shared ones behind its element's energy."]}}